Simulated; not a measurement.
{"formula": "Cs2KCu2F7", "space_group": "I4/mmm", "property": "magnetic ordering temperature, exchange couplings and magnons", "method": {"name": "r²SCAN+U (U = 3 eV on Cu) fit to collinear orders' energies, with a classical Monte Carlo", "program": "The DFT code and UppASD 6.0.2", "known_error": "Our tests had too few crystals with such spins to give its error."}, "notes": ["The couplings are from the energies of collinear orders, with the relaxed crystal held. 13 runs were made, in cells of up to 24 atoms. The k-meshes have 32 to 64 points.", "The Curie–Weiss temperature is much rougher than an ordering temperature, and can have the wrong sign where couplings compete.", "With the same couplings, quantum spins S would have mean-field and Curie–Weiss temperatures (S + 1)/S times as large as these classical ones.", "With a U the couplings and magnons may still be too strong. Classical spins order too low, which can hide that in the temperature.", "The remaining notes are on the crystal's structure and ground state.", "In our tests on five chlorides and bromides, the gap in r²SCAN with a U was up to 1.5 eV too narrow. We have tested no fluoride, whose gap may be several eV too narrow.", "r²SCAN+U can choose the wrong magnetic order, or give one to a crystal that really has none."], "caution": "Some of these results are doubtful; see the notes after them.", "values": {"neel_temperature_K": null}, "structure": {"cell": {"a": 4.239, "c": 21.898}, "sites": [["Cs", "4e", 0, 0, 0.1811], ["K", "2a", 0, 0, 0], ["Cu", "4e", 0, 0, 0.4128], ["F", "2b", 0, 0, 0.5], ["F", "4e", 0, 0, 0.3264], ["F", "8g", 0, 0.5, 0.0854]], "relaxed_in": "r²SCAN+U (U = 3 eV on Cu)", "starting_structure": "a calculated one from the Alexandria database"}, "ground_state": {"method": "r²SCAN+U", "program": "dft", "energy_above_hull_meV_per_atom": 29, "magnetic_order": "antiferromagnetic"}, "notes_on_the_results": {"notes": ["Without a U, this fit gave KCuF₃ five times its measured temperature, so with spins on Cu none of the figures below is given as a value.", "They are fitted to E = −Σ J e·e over pairs of unit vectors, so a positive J favours parallel spins. There are 6 couplings, out to 7.7 Å, which take in those of longer bonds. Of the couplings, 2 are too small to tell from none, and taken as none. The fit misses the energies by 0.07 meV per spin, where those energies span 25 meV per spin. The spins are Cu 1.0 μB, by the orders' net moments.", "The chief couplings in meV, each with the first atom's number of such neighbours and how their spins lie: Cu–Cu −21.5 (1 at 3.82 Å, opposed), −0.9 (4 at 4.24 Å, opposed), −0.14 (4 at 5.71 Å, parallel), −0.23 (4 at 6.00 Å, parallel).", "All of one atom's couplings add up to: Cu +23.4 meV. In such a sum each counts as positive where it favours this order. In the model, parallel spins lie 25 meV per spin above this order, with the structure held.", "In the model this order is stable against every small turn, so no spiral, canting or other order lies lower.", "In a classical Monte Carlo (UppASD) it orders at 4.7 K, against 91 K in mean field. In one direction its order has next to no stiffness, since its layers or chains are hardly coupled or since couplings cancel, and a lone layer or chain of such spins never quite orders. So the Monte Carlo's figure is only an estimate: the temperature at which the order spreads across the finite sample that was simulated, or across one of its layers. Whether and where the real crystal orders would depend on its anisotropy and on quantum fluctuations, which are left out. The Curie–Weiss temperature is −102 K for these classical spins.", "Magnons, by UppASD's linear spin-wave theory without anisotropy: their band is 31 meV wide, and long waves travel at 4.6 km/s in the fastest direction. The long waves' speed in the slowest direction couldn't be settled.", "The remaining notes are on the crystal's structure and ground state.", "In rougher runs, whose k-points may differ, another magnetic order lies only 2.9 meV per Cu above the one that is given, and has a gap in r²SCAN+U that is about 0.5 eV narrower."]}, "run_times": {"this_property": ["r²SCAN+U single point, 9 runs (spin-polarised): from 25 s (12 atoms, 64 k-points) to 89 s (24 atoms, 32 k-points) on 4 vCPUs (Intel Xeon), summing to 6.9 min.", "r²SCAN+U single point, 4 runs (24 atoms, 36 k-points, spin-polarised): 15 to 32 s each on 16 vCPUs (Intel Xeon), summing to 85 s.", "UppASD, classical Heisenberg Monte Carlo temperature scan with the model's ground state and spin waves (4 spins and 26 couplings per cell, supercells of some thousands of spins): 32 s on 16 vCPUs (AMD EPYC).", "Together these used 59 vCPU-minutes."]}}